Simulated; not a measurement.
{"material": "Pb(001) on TiC(110) (rock salt structure)", "family": "metal films on conducting carbides and nitrides", "design": {"metal": "Pb(001)", "substrate": "TiC(110)"}, "interface": "Pb(001) on TiC(110) (rock salt structure)", "metal_structure": "fcc", "model": "A clean film on a clean face, at 0 K. It is strained to a common cell with at least six of its atoms to a layer, and never to a smaller one or a multiple of that, even where the two lattices match, so it usually meets the face at many different sites. The work of adhesion is the work to part them, or twice the metal's surface energy if that is less. The contact angle follows from it by the Young–Dupré equation.", "method": "r²SCAN+rVV10 with PAW, in the DFT code. The learned potential PET-MAD searched for the face's reconstruction and the film's placing, and DFT relaxed the lowest that it found, with the ceramic's lower half held and the film's outer layers rigid. There is no dipole correction. The film was laid on two reconstructions. The first is from a search of the face's smallest cell, and the second is the lowest that fits this cell from further searches, of larger cells too. The work is counted from the more stable interface, which is the first, to the lower of the two bare slabs and of the two free films. The structures, the distances and the work before the sides relax are that interface's. The ceramic's surface energy is that of the lowest reconstruction that PET-MAD found in short searches of the face's smallest cell and of larger ones, by r²SCAN+rVV10, with its own PAW datasets and a smooth cutoff centred on 390 eV. It was relaxed on the slab's top, and the underside's share was taken off, so that the value is for a slab with it on both faces. A longer search might lower it. Each material's crystal, the ceramic's surface energy and the metal's were calculated once beforehand, and aren't among this design's timed runs. The crystals are from the DFT code, and a surface energy whose method isn't given above is from the DFT code.", "check_against_measurements": {"summary": "The work of adhesion was compared with published wetting, mostly read at second hand (Samsonov 1980, Xiao 1996, Nicholas 1998, Frage 2002, and others). Nearly all is of liquid drops, whose works were divided by 0.78, the median ratio of the liquids' measured tensions to the calculated surface energies. Only six pairs on these crystals were scored, too few for a verdict. Changes between Ag, Cu, Co and Ni on TiN were 0.89 J/m² off, against 1.68 for predicting none. The one change of substrate was 2.7 J/m² off, against a single doubtful angle for Co on ZrN, so the least change is supported only for a change of metal. On TiN and TiC, Ag, Cu, Co and Sn came out 0.5 to 1.2 J/m² too high. Pairs that reacted in the laboratory or were disputed were left out, though some are allowed here, such as Co on TiC. The angle was not scored, and the height is unchecked. Those six are all on the rock salt structure. Two that were found later, Cu on Mo₂C and Ag on Ti₂SnC, were missed by 0.1 and 0.2 J/m². The second was calculated to wet fully, so its value is just twice silver's surface energy. The other structures are unchecked, as are films of Sb, Bi and compounds.", "properties": {"work of adhesion": {"bar": "missed, with an error in a change of 1.30 J/m² where at most 0.45 was allowed, on 4 independent changes where 8 were needed", "least_change_taken_as_resolved": "1.5 J/m²"}}}, "caution": "Some of these results are doubtful; see the notes after them.", "work_of_adhesion_J_per_m2": 0.93, "work_to_part_J_per_m2": 1.35, "work_to_part_before_sides_relax_J_per_m2": 2.63, "work_to_part_by_PET_MAD_J_per_m2": null, "given_back_as_sides_relax_J_per_m2": null, "contact_angle_degrees": 0, "metal_surface_energy_J_per_m2": 0.47, "ceramic_surface_energy_mean_of_both_faces_J_per_m2": 3.45, "first_layer_above_highest_ceramic_atom_angstrom": 2.02, "first_layer_to_nearest_ceramic_atom": {"Pb–C": {"least_angstrom": 2.33, "mean_angstrom": 2.63, "film_atoms": 9, "film_atoms_near_the_least": 7, "near_means_within_angstrom": 0.35}, "Pb–Ti": {"least_angstrom": 2.95, "mean_angstrom": 3.09, "film_atoms": 9, "film_atoms_near_the_least": 9, "near_means_within_angstrom": 0.35}}, "in_the_top_angstrom_of_a_cell_of_the_bare_face": "1 C and 1 Ti, for the reconstruction under the film", "area_angstrom2": 105.6, "film_principal_strains": [0.0071, -0.0505], "angle_as_laid_between_film_shortest_in_plane_bond_and_face_shortest_repeat_degrees": 8.0, "k_mesh": [4, 2, 1], "structure_relaxed_by_PET_MAD": {"cell_angstrom": [[6.111, 4.321, 0.0], [-6.111, 12.963, 0.0], [0.0, 0.0, 28.941]], "elements": ["C", "C", "C", "C", "C", "C", "C", "C", "Ti", "Ti", "Ti", "Ti", "Ti", "Ti", "Ti", "Ti", "C", "C", "C", "C", "C", "C", "C", "C", "Ti", "Ti", "Ti", "Ti", "Ti", "Ti", "Ti", "Ti", "C", "C", "C", "C", "C", "C", "C", "C", "Ti", "Ti", "Ti", "Ti", "Ti", "Ti", "Ti", "Ti", "C", "C", "C", "C", "C", "C", "C", "C", "Ti", "Ti", "Ti", "Ti", "Ti", "Ti", "Ti", "Ti", "C", "C", "C", "C", "C", "C", "C", "C", "Ti", "Ti", "Ti", "Ti", "Ti", "Ti", "Ti", "Ti", "C", "C", "C", "C", "C", "C", "C", "C", "Ti", "Ti", "Ti", "Ti", "Ti", "Ti", "Ti", "Ti", "Pb", "Pb", "Pb", "Pb", "Pb", "Pb", "Pb", "Pb", "Pb", "Pb", "Pb", "Pb", "Pb", "Pb", "Pb", "Pb", "Pb", "Pb", "Pb", "Pb", "Pb", "Pb", "Pb", "Pb", "Pb", "Pb", "Pb", "Pb", "Pb", "Pb", "Pb", "Pb", "Pb", "Pb", "Pb", "Pb"], "positions_angstrom": [[-3.056, 10.804, 5.5], [3.054, 2.162, 5.5], [-0.001, 2.162, 5.5], [-0.001, 6.483, 5.5], [-0.001, 10.804, 5.5], [-0.001, 15.125, 5.5], [3.054, 6.483, 5.5], [3.054, 10.804, 5.5], [-3.055, 8.641, 5.62], [-3.055, 12.962, 5.62], [-6.11, 12.962, 5.62], [0.001, 4.32, 5.62], [0.001, 8.641, 5.62], [0.001, 12.962, 5.62], [3.056, 4.32, 5.62], [3.056, 8.641, 5.62], [-1.527, 8.642, 6.951], [-1.527, 12.963, 6.951], [-4.583, 12.963, 6.951], [1.528, 4.321, 6.951], [1.528, 8.642, 6.951], [1.528, 12.963, 6.951], [4.583, 4.321, 6.951], [-1.527, 4.321, 6.951], [-1.528, 10.802, 6.975], [-1.528, 15.123, 6.975], [1.527, 2.16, 6.975], [1.527, 6.481, 6.975], [1.527, 10.802, 6.975], [-4.583, 10.802, 6.975], [4.583, 6.481, 6.975], [-1.528, 6.481, 6.975], [-3.055, 10.802, 8.559], [3.055, 2.16, 8.559], [-0.0, 2.16, 8.559], [-0.0, 6.481, 8.559], [-0.0, 10.802, 8.559], [-0.0, 15.123, 8.559], [3.055, 6.481, 8.559], [-3.055, 6.481, 8.559], [-3.055, 8.642, 8.559], [-3.055, 12.963, 8.559], [0.0, 0.0, 8.559], [-0.0, 4.321, 8.559], [-0.0, 8.642, 8.559], [-0.0, 12.963, 8.559], [3.055, 4.321, 8.559], [3.055, 8.642, 8.559], [-1.532, 8.639, 10.083], [-1.523, 12.962, 10.072], [-4.583, 12.962, 10.07], [1.533, 4.319, 10.084], [1.525, 8.638, 10.078], [1.528, 12.961, 10.081], [4.585, 4.32, 10.081], [-1.524, 4.319, 10.079], [-1.53, 10.804, 10.049], [-1.526, 15.124, 10.049], [1.531, 2.16, 10.051], [1.529, 6.48, 10.045], [1.526, 10.802, 10.043], [-4.582, 10.805, 10.05], [4.586, 6.481, 10.044], [-1.528, 6.48, 10.044], [-3.058, 10.795, 11.665], [3.06, 2.165, 11.671], [0.018, 2.161, 11.662], [0.003, 6.477, 11.658], [-0.012, 10.796, 11.652], [0.001, 15.121, 11.672], [3.058, 6.483, 11.663], [-3.055, 6.47, 11.659], [-3.054, 8.64, 11.652], [-3.055, 12.963, 11.668], [6.111, 4.32, 11.638], [0.011, 4.319, 11.637], [-0.01, 8.634, 11.63], [0.001, 12.961, 11.63], [3.056, 4.319, 11.653], [3.056, 8.638, 11.62], [-1.562, 8.623, 13.171], [-1.56, 12.961, 13.118], [-4.541, 12.96, 13.118], [1.551, 4.337, 13.174], [1.514, 8.637, 13.152], [1.528, 12.949, 13.179], [4.605, 4.332, 13.173], [-1.519, 4.329, 13.155], [-1.535, 10.83, 13.03], [-1.53, 15.127, 13.036], [1.542, 2.134, 13.042], [1.531, 6.49, 13.011], [1.504, 10.785, 12.996], [-4.577, 10.805, 13.033], [4.604, 6.488, 13.005], [-1.528, 6.458, 13.005], [6.327, 4.216, 15.038], [6.182, 8.407, 15.05], [6.022, 13.198, 15.011], [3.2, 15.488, 15.722], [2.997, 18.957, 15.838], [9.266, 9.151, 15.088], [9.156, 12.865, 15.023], [2.969, 12.253, 15.095], [-0.16, 13.127, 14.989], [4.617, 3.073, 18.301], [3.93, 6.428, 18.324], [3.425, 9.808, 18.317], [2.716, 13.236, 18.259], [1.867, 16.666, 18.348], [7.263, 7.121, 18.339], [6.702, 10.435, 18.055], [6.101, 13.705, 18.358], [5.351, 16.98, 18.305], [5.988, 5.096, 20.964], [5.309, 8.456, 20.964], [4.63, 11.817, 20.964], [3.951, 15.178, 20.964], [3.272, 18.538, 20.964], [8.704, 8.936, 20.964], [8.025, 12.297, 20.964], [1.235, 11.337, 20.964], [0.556, 14.697, 20.964], [4.63, 3.175, 23.441], [3.951, 6.536, 23.441], [3.272, 9.896, 23.441], [2.593, 13.257, 23.441], [1.914, 16.618, 23.441], [7.346, 7.016, 23.441], [6.667, 10.377, 23.441], [5.988, 13.737, 23.441], [5.309, 17.098, 23.441]]}, "structure_relaxed_by_DFT": {"cell_angstrom": [[6.111, 4.321, 0.0], [-6.111, 12.963, 0.0], [0.0, 0.0, 28.941]], "elements": ["C", "C", "C", "C", "C", "C", "C", "C", "Ti", "Ti", "Ti", "Ti", "Ti", "Ti", "Ti", "Ti", "C", "C", "C", "C", "C", "C", "C", "C", "Ti", "Ti", "Ti", "Ti", "Ti", "Ti", "Ti", "Ti", "C", "C", "C", "C", "C", "C", "C", "C", "Ti", "Ti", "Ti", "Ti", "Ti", "Ti", "Ti", "Ti", "C", "C", "C", "C", "C", "C", "C", "C", "Ti", "Ti", "Ti", "Ti", "Ti", "Ti", "Ti", "Ti", "C", "C", "C", "C", "C", "C", "C", "C", "Ti", "Ti", "Ti", "Ti", "Ti", "Ti", "Ti", "Ti", "C", "C", "C", "C", "C", "C", "C", "C", "Ti", "Ti", "Ti", "Ti", "Ti", "Ti", "Ti", "Ti", "Pb", "Pb", "Pb", "Pb", "Pb", "Pb", "Pb", "Pb", "Pb", "Pb", "Pb", "Pb", "Pb", "Pb", "Pb", "Pb", "Pb", "Pb", "Pb", "Pb", "Pb", "Pb", "Pb", "Pb", "Pb", "Pb", "Pb", "Pb", "Pb", "Pb", "Pb", "Pb", "Pb", "Pb", "Pb", "Pb"], "positions_angstrom": [[-3.056, 10.804, 5.5], [3.054, 2.162, 5.5], [-0.001, 2.162, 5.5], [-0.001, 6.483, 5.5], [-0.001, 10.804, 5.5], [-0.001, 15.125, 5.5], [3.054, 6.483, 5.5], [3.054, 10.804, 5.5], [-3.055, 8.641, 5.62], [-3.055, 12.962, 5.62], [-6.11, 12.962, 5.62], [0.001, 4.32, 5.62], [0.001, 8.641, 5.62], [0.001, 12.962, 5.62], [3.056, 4.32, 5.62], [3.056, 8.641, 5.62], [-1.527, 8.642, 6.951], [-1.527, 12.963, 6.951], [-4.583, 12.963, 6.951], [1.528, 4.321, 6.951], [1.528, 8.642, 6.951], [1.528, 12.963, 6.951], [4.583, 4.321, 6.951], [-1.527, 4.321, 6.951], [-1.528, 10.802, 6.975], [-1.528, 15.123, 6.975], [1.527, 2.16, 6.975], [1.527, 6.481, 6.975], [1.527, 10.802, 6.975], [-4.583, 10.802, 6.975], [4.583, 6.481, 6.975], [-1.528, 6.481, 6.975], [-3.055, 10.802, 8.559], [3.055, 2.16, 8.559], [0.0, 2.16, 8.559], [0.0, 6.481, 8.559], [0.0, 10.802, 8.559], [0.0, 15.123, 8.559], [3.055, 6.481, 8.559], [-3.055, 6.481, 8.559], [-3.055, 8.642, 8.559], [-3.055, 12.963, 8.559], [0.0, 0.0, 8.559], [0.0, 4.321, 8.559], [0.0, 8.642, 8.559], [0.0, 12.963, 8.559], [3.055, 4.321, 8.559], [3.055, 8.642, 8.559], [-1.53, 8.64, 10.054], [-1.522, 12.962, 10.039], [-4.583, 12.963, 10.038], [1.534, 4.32, 10.055], [1.526, 8.639, 10.05], [1.527, 12.962, 10.049], [4.588, 4.321, 10.047], [-1.523, 4.32, 10.051], [-1.528, 10.803, 10.018], [-1.526, 15.122, 10.018], [1.532, 2.159, 10.018], [1.529, 6.481, 10.014], [1.528, 10.801, 10.012], [-4.581, 10.802, 10.019], [4.586, 6.482, 10.014], [-1.527, 6.479, 10.013], [-3.053, 10.798, 11.651], [3.064, 2.166, 11.647], [0.014, 2.164, 11.638], [0.005, 6.478, 11.634], [-0.004, 10.795, 11.63], [0.006, 15.122, 11.646], [3.058, 6.484, 11.644], [-3.052, 6.474, 11.639], [-3.048, 8.646, 11.606], [-3.048, 12.963, 11.624], [6.115, 4.319, 11.597], [0.011, 4.322, 11.595], [-0.008, 8.635, 11.591], [0.004, 12.962, 11.592], [3.057, 4.316, 11.604], [3.057, 8.638, 11.584], [-1.554, 8.62, 13.142], [-1.547, 12.959, 13.081], [-4.547, 12.963, 13.075], [1.555, 4.345, 13.147], [1.524, 8.629, 13.124], [1.523, 12.946, 13.142], [4.613, 4.33, 13.132], [-1.512, 4.338, 13.132], [-1.53, 10.831, 13.005], [-1.526, 15.127, 13.001], [1.551, 2.13, 13.005], [1.532, 6.484, 12.986], [1.509, 10.788, 12.962], [-4.572, 10.806, 13.003], [4.608, 6.484, 12.97], [-1.522, 6.466, 12.979], [6.363, 4.171, 14.996], [6.198, 8.246, 14.991], [6.049, 13.233, 14.959], [3.281, 15.527, 15.753], [2.978, 18.986, 15.843], [9.284, 9.106, 15.005], [9.176, 12.914, 14.967], [2.968, 12.338, 15.0], [-0.163, 13.224, 14.944], [4.565, 3.112, 18.232], [3.727, 6.478, 18.292], [3.416, 9.907, 18.288], [2.584, 13.312, 18.154], [1.792, 16.638, 18.299], [7.228, 7.142, 18.306], [6.529, 10.387, 17.494], [5.924, 13.709, 18.363], [5.27, 16.976, 18.17], [5.932, 5.102, 20.846], [5.252, 8.462, 20.846], [4.574, 11.823, 20.846], [3.895, 15.184, 20.846], [3.216, 18.544, 20.846], [8.647, 8.942, 20.846], [7.968, 12.303, 20.846], [1.179, 11.343, 20.846], [0.5, 14.704, 20.846], [4.574, 3.181, 23.322], [3.895, 6.542, 23.322], [3.216, 9.903, 23.322], [2.537, 13.263, 23.322], [1.858, 16.624, 23.322], [7.289, 7.022, 23.322], [6.61, 10.383, 23.322], [5.932, 13.743, 23.322], [5.252, 17.104, 23.322]]}, "work_of_adhesion_is_capped": "The calculated work to part is larger than the metal's own work of cohesion, so the work of adhesion is the latter. The work to part is the interface's, and a margin of under about 0.1 J/m² doesn't settle which would break first.", "notes_on_the_results": {"warnings": ["The first layer's atoms have moved sideways against one another by 1.2 Å in rms, so that layer has turned or rearranged under the rest of the film, and the results are for that structure.", "The film lies on a reconstruction that, when bare, is 0.72 J/m² above the other. The work to part assumes that the face has time to rebuild as it's bared, and would be 2.07 J/m² if it hadn't. A film that is laid cold may stay on the lower reconstruction, where it takes 1.15 J/m² to part.", "The face's reconstructions come from short searches, so the film or the bare face may prefer yet another."], "why_null": "work_to_part_by_PET_MAD_J_per_m2 and given_back_as_sides_relax_J_per_m2 weren't calculated for the slabs that give the work to part."}, "run_times": ["search of a film's placings with PET-MAD (132 atoms): 189 s on 16 vCPUs (AMD EPYC).", "r²SCAN+rVV10 relaxation of a slab, 5 runs (36 to 132 atoms): 29 to 940 s each on 16 vCPUs (AMD EPYC, Intel Xeon).", "r²SCAN+rVV10 single point of a bare slab, 2 runs (96 atoms): 33 to 56 s each on 16 vCPUs (AMD EPYC, Intel Xeon).", "r²SCAN+rVV10 single point of a bare film in the DFT code, 2 runs (36 atoms): 16 to 23 s each on 16 vCPUs (AMD EPYC).", "r²SCAN+rVV10 single point of a joined cell, 2 runs (132 atoms): 68 to 86 s each on 16 vCPUs (AMD EPYC, Intel Xeon).", "search of a film's placings with PET-MAD (132 atoms): 160 s on 16 vCPUs (AMD EPYC).", "r²SCAN+rVV10 relaxation of a joined cell (132 atoms): 487 s on 16 vCPUs (Intel Xeon).", "r²SCAN+rVV10 relaxation of a bare slab, 2 runs (96 atoms): 99 to 703 s each on 16 vCPUs (Intel Xeon).", "r²SCAN+rVV10 relaxation of a bare film in the DFT code, 2 runs (36 atoms): 99 to 322 s each on 16 vCPUs (AMD EPYC, Intel Xeon)."]}